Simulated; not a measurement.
{"formula": "C5H4CdN10", "space_group": "P-1", "property": "relaxed structure and formation energy", "method": {"name": "r²SCAN+rVV10", "program": "dft", "known_error": "On molecular and organic crystals with hydrogen in our tests, none with a Hubbard U, it put 14 formation energies 0.1 eV per atom below their measured enthalpies, and made volumes 5% too small, on average. Its competing phases and elements may have used any of our builds. Put on one zero, their energies agreed within 0.13 meV per atom in nine of ten, but about one magnetic run in fifty ended in another state."}, "notes": ["The hull is built from a list of measured and predicted phases of these elements, in the same method. Most of those were relaxed by a learned potential and then loosely by DFT, which in a few left the potential's cell as it was.", "The formation energy leaves out zero-point energy, which matters with so much hydrogen.", "An organic compound can lie far above the hull and still keep, since its bonds change only over high barriers.", "The groups are judged by their atoms' distances, and leave out bonds to metals.", "A label such as C1 counts that element's sites, in the structure's order.", "The formation energy is relative to hcp Cd, graphite, N₂ molecules and H₂ molecules.", "Our list of phases has no other structure of this formula, so none was compared.", "r²SCAN makes azides too stable beside N₂. In our tests without dispersion, 11 metal azides all came out below their measured formation enthalpies (Gray and Waddington, 1956, Proc. R. Soc. Lond. A 235, 106), by 0.5 to 1.1 eV for each N₃ group. So an azide can seem stable though the real one would release energy by giving off N₂.", "The gap in r²SCAN+rVV10 is typically 20 to 30% too narrow, by our tests."], "caution": "Some of these results are doubtful; see the notes after them.", "values": {"formation_energy_eV_per_atom": 0.184, "energy_above_hull_meV_per_atom": 318, "cohesive_energy_eV_per_atom": 4.68, "band_gap_eV": 2.74, "gap_is_direct": true, "least_direct_gap_eV": 2.74, "density_g_per_cm3": 2.37, "volume_Å3_per_atom": 11.11, "magnetic_order": "none", "covalent_groups_of_non_metals_per_formula_unit": {"C5H4N4": 1, "N3": 2}, "dimensions_of_bonding": 1, "is_polar": false, "nearest_neighbours_Å": {"C–H": 1.08, "N–N": 1.14, "C–N": 1.33, "Cd–N": 2.29}, "neighbours": {"Cd": "6 N at 2.29 to 2.42 Å [CdN₆ octahedron, angles 80 to 101°; 3 more N at 3.05 to 3.14 Å]", "C1 and C4": "1 H at 1.08 Å, 1 N at 1.33 to 1.35 Å and 1 C at 1.37 to 1.41 Å (N–C–C 116 to 124°)", "C2": "3 N (1 at 1.33, 1 at 1.34 and 1 at 1.38 Å)", "C3": "1 H at 1.08 Å and 2 C at 1.37 and 1.41 Å (C–C–C 119°)", "C5": "1 H at 1.08 Å and 2 N at 1.33 and 1.35 Å (N–C–N 116°)", "N1": "2 C at 1.33 Å (115° apart)", "N2": "2 C at 1.35 and 1.38 Å and 1 N at 1.36 Å", "N3": "2 C at 1.34 and 1.35 Å (104° apart) and 1 Cd at 2.29 Å", "N4": "1 C at 1.33 Å and 1 N at 1.36 Å (C–N–N 102°)", "N5": "1 N at 1.22 Å and 3 Cd (1 at 2.36, 1 at 2.41 and 1 at 2.42 Å)", "N6 and N9": "2 N at 1.14 to 1.22 Å (178 to 179° apart)", "N7": "1 N at 1.20 Å and 2 Cd at 2.32 and 2.33 Å", "N8 and N10": "1 N at 1.14 to 1.15 Å", "H1, H2, H3 and H4": "1 C at 1.08 Å"}, "shortest_distances_of_other_pairs_Å": {"Cd–Cd": 3.58}, "lowest_mixture_of_other_formulas": [{"formula": "C3H6N6", "space_group": "P2_1/c", "share_of_atoms": 0.5, "formation_energy_eV_per_atom": -0.23}, {"formula": "N2", "space_group": "P4_2/mnm", "share_of_atoms": 0.2, "formation_energy_eV_per_atom": -0.047, "structure_is_from": "the Materials Project"}, {"formula": "CdCN2", "space_group": "R-3m", "share_of_atoms": 0.2, "formation_energy_eV_per_atom": -0.051, "structure_is_from": "the Materials Project"}, {"formula": "C", "share_of_atoms": 0.1}], "energy_above_that_mixture_meV_per_atom": 318}, "measured": ["Measured at 298 K: a = 3.615 Å, b = 11.450 Å, c = 12.165 Å, α = 70.79°, β = 82.39° and γ = 86.67° (CrystEngComm, 2010; COD 7209322). The relaxed volume is 5.8% smaller. In the measured cell, the relaxed fractional coordinates put the farthest atom 0.65 Å from its measured place.", "Measured: volume 11.78 Å³/atom (298 K, diffraction)."], "structure": {"cell": {"a": 3.58, "b": 11.206, "c": 11.719, "alpha": 73.2, "beta": 80.84, "gamma": 88.84}, "sites": [["Cd", "2i", 0.1639, -0.0034, 0.1381], ["C", "2i", 0.1098, 0.3712, 0.3778], ["C", "2i", 0.0908, 0.2305, 0.2599], ["C", "2i", 0.017, 0.5407, 0.7145], ["C", "2i", 0.0865, 0.5732, 0.8168], ["C", "2i", 0.291, 0.0703, 0.3788], ["N", "2i", 0.0373, 0.6863, 0.8301], ["N", "2i", 0.1641, 0.2566, 0.3625], ["N", "2i", 0.1717, 0.1108, 0.271], ["N", "2i", 0.2922, 0.154, 0.4389], ["N", "2i", 0.2693, 0.8928, 0.9829], ["N", "2i", 0.316, 0.7823, 0.027], ["N", "2i", 0.3743, 0.1277, 0.7696], ["N", "2i", 0.3693, 0.6798, 0.0703], ["N", "2i", 0.4525, 0.2259, 0.6944], ["N", "2i", 0.5345, 0.3198, 0.6224], ["H", "2i", 0.1756, 0.3839, 0.4605], ["H", "2i", 0.0639, 0.4472, 0.708], ["H", "2i", 0.1893, 0.5035, 0.8896], ["H", "2i", 0.3828, 0.9762, 0.4142]], "relaxed_in": "r²SCAN+rVV10", "before_relaxation": {"source": "a measured one from the Crystallography Open Database", "space_group": "P-1", "cell": {"a": 3.615, "b": 11.45, "c": 12.165, "alpha": 70.79, "beta": 82.39, "gamma": 86.67}, "sites": [["Cd", "2i", 0.1867, 0.001, 0.1314], ["C", "2i", 0.0143, 0.3571, 0.37], ["C", "2i", 0.0699, 0.2272, 0.2499], ["C", "2i", 0.1124, 0.5535, 0.7215], ["C", "2i", 0.1399, 0.5783, 0.8255], ["C", "2i", 0.2794, 0.0662, 0.3692], ["N", "2i", 0.0547, 0.6856, 0.8416], ["N", "2i", 0.1092, 0.2468, 0.3528], ["N", "2i", 0.1776, 0.1114, 0.2597], ["N", "2i", 0.2471, 0.1427, 0.4301], ["N", "2i", 0.2741, 0.8934, 0.9868], ["N", "2i", 0.3048, 0.7818, 0.0377], ["N", "2i", 0.3297, 0.1206, 0.7756], ["N", "2i", 0.3355, 0.679, 0.0854], ["N", "2i", 0.3655, 0.2156, 0.6978], ["N", "2i", 0.4042, 0.3086, 0.6226], ["H", "2i", 0.0318, 0.3691, 0.442], ["H", "2i", 0.1766, 0.4759, 0.715], ["H", "2i", 0.2231, 0.5146, 0.888], ["H", "2i", 0.3637, 0.9852, 0.3998]]}}, "notes_on_the_results": {"notes": ["DFT reaches this structure both by itself and after a learned potential has taken the relaxation's first steps. No distortion of lower symmetry was looked for, except any that an order of spins or orbitals brings, so the crystal may be unstable against one.", "The crystal's relaxation moved far from the starting structure.", "Its volume ends 6% smaller than in the measured structure from which it began. The calculation leaves out thermal and zero-point expansion.", "Through its 6 N, Cd shares edges with 4 Cd. That count leaves out C.", "The strongest bonds, judged by their lengths, form chains, and the shortest contact between those is N–H at 2.36 Å. Between atoms other than H it is C–N at 3.13 Å.", "No moments survive from a start with parallel spins.", "The band gap is direct, at the zone-boundary point k = (0, 0.5, 0). The conduction bands are as low at the zone-boundary point k = (0, 0, 0.5), to within 0.01 eV. Here k is in the reciprocal axes of the conventional cell."]}, "run_times": {"relaxation_and_ground_state": ["The learned potential PET-MAD, first guess at the structure, which DFT may not use (40 atoms): 23 s on 4 vCPUs (Intel Xeon).", "r²SCAN+rVV10 single point, 2 runs (40 atoms, spin-polarised): 14 s (20 k-points) and 16 s (24 k-points) on 16 vCPUs (AMD EPYC).", "r²SCAN+rVV10 relaxation, 5 runs (40 atoms): from 12 s (24 k-points, 2 steps) to 51 s (20 k-points, 19 steps) on 16 vCPUs (AMD EPYC), summing to 2.0 min.", "r²SCAN+rVV10 single point with band energies, 2 runs (40 atoms, 24 k-points): 18 s (bands at 59 k-points) and 21 s (bands at 113 k-points) on 16 vCPUs (AMD EPYC).", "Together these used 52 vCPU-minutes."]}}